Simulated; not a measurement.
{"formula": "Ag2Zn(CO3)2", "space_group": "R-3", "property": "lattice thermal conductivity", "of": {"temperature_K": 300}, "method": {"name": "the phonons' Boltzmann equation with three-phonon, four-phonon and isotope scattering, and wave-like tunnelling between branches, on forces from r²SCAN", "program": "The DFT code, phono3py 4.13 and FourPhonon 1.3, with our own scripts for the force constants", "known_error": "In our test of r²SCAN near 300 K on 7 crystals with such strongly damped phonons, it was typically a factor of 1.4 from the measured value, and mostly too low."}, "notes": ["The crystal is taken as perfectly ordered, and any mixing of its elements on one kind of site, as in a solid solution, would usually lower the conductivity, and greatly if their masses differ widely.", "The conductivity is a mean over directions, for the perfect lattice as it is at 0 K, whether or not that survives to this temperature.", "The force constants were fitted to the forces in 128 randomly displaced supercells, with Born charges found by perturbation theory with r²SCAN.", "The strongest bonds set the cubic forces' share, which says little of a loosely held atom.", "The carriers' medians are weighted by the heat that each mode carries, and that of the free path needn't be the product of the other two. These medians follow whichever modes still carry the heat, so more scattering can raise them.", "Branches are counted from the lowest at each wavevector.", "The phonons' mesh has 729 wavevectors, and a listed mode's share of the heat is that of all its equivalent wavevectors together. The modes nearest Γ also stand for the longer waves that the mesh misses, so their shares, and those of the lowest frequencies, depend on the mesh. The four-phonon rates are sampled at random, so the lifetime and share of a mode that is scattered mostly that way can be far off.", "Tunnelling between branches is in the conductivity, and is left out of the shares of the heat and of the medians.", "Wavevectors q are in the reciprocal axes of the conventional cell.", "The remaining notes are on the crystal's structure and ground state.", "r²SCAN puts Cu's and Ag's filled d levels too high, so such a compound's gap is typically 0.8 to 1.5 eV too narrow, and can close."], "caution": "Some of these results are doubtful; see the notes after them.", "structure": {"cell": {"a": 4.954, "c": 17.21}, "sites": [["Ag", "6c", 0, 0, 0.1937], ["Zn", "3a", 0, 0, 0], ["C", "6c", 0, 0, 0.4036], ["O", "18f", 0.0585, 0.2842, 0.5949]], "relaxed_in": "r²SCAN", "starting_structure": "a calculated one, made by putting other elements into a structure from the Materials Project or the Crystallography Open Database and relaxing it with the learned potential PET-OMat"}, "values": {"conductivity_W_per_m_K": 1.2, "conductivity_by_axis_W_per_m_K": {"a": 1.4, "b": 1.4, "c": 0.96}, "isotopically_pure_conductivity_W_per_m_K": 1.2, "conductivity_in_100_nm_grains_W_per_m_K": 1.1, "conductivity_by_axis_within_one_100_nm_grain_W_per_m_K": {"a": 1.3, "b": 1.3, "c": 0.82}, "frequency_below_which_heat_is_carried_in_100_nm_grains_cm-1": {"50%": 49, "90%": 205}, "percent_of_heat_by_the_lowest_three_branches_in_100_nm_grains": 64, "lattice_thermal_diffusivity_mm2_per_s": 0.48, "isochoric_heat_capacity_MJ_per_m3_K": 2.55, "heat_carriers": {"median_free_path_nm": 5.0, "median_speed_km_per_s": 2.0, "median_lifetime_ps": 2.4, "percent_of_heat_capacity_that_carries_half_the_heat": 1.3}, "frequency_below_which_heat_is_carried_cm-1": {"50%": 46, "90%": 191}, "percent_of_heat_by_frequency_cm-1": {"0 to 50": 56, "50 to 100": 20, "100 to 150": 8, "150 to 200": 6, "200 to 250": 3, "250 to 300": 3, "over 300": 3}, "percent_of_heat_by_branch": {"1": 23, "2": 26, "3": 19, "4": 4, "5": 2, "6": 3, "7 to 33": 24}, "modes_that_carry_the_most_heat": [{"branch": 3, "at": "q = (0, 0, 1/3)", "equivalent_wavevectors": 2, "frequency_cm-1": 28, "speed_km_per_s": 4.2, "lifetime_ps": 22, "percent_of_heat": 6.4}, {"branch": 2, "at": "q = (0, 1/9, 1/3)", "equivalent_wavevectors": 6, "frequency_cm-1": 22, "speed_km_per_s": 2.3, "lifetime_ps": 17, "percent_of_heat": 4.7}, {"branch": 3, "at": "q = (1/9, 0, 0)", "equivalent_wavevectors": 6, "frequency_cm-1": 46, "speed_km_per_s": 4.5, "lifetime_ps": 3.5, "percent_of_heat": 4.6}, {"branch": 2, "at": "q = (1/9, 0, 0)", "equivalent_wavevectors": 6, "frequency_cm-1": 23, "speed_km_per_s": 2.6, "lifetime_ps": 9.9, "percent_of_heat": 4.4}, {"branch": 3, "at": "q = (1/9, 0, 1/3)", "equivalent_wavevectors": 6, "frequency_cm-1": 49, "speed_km_per_s": 4.2, "lifetime_ps": 3.4, "percent_of_heat": 3.1}, {"branch": 1, "at": "q = (0, 1/9, 1/3)", "equivalent_wavevectors": 6, "frequency_cm-1": 20, "speed_km_per_s": 2.2, "lifetime_ps": 12, "percent_of_heat": 3.0}, {"branch": 1, "at": "q = (1/9, 0, 1/3)", "equivalent_wavevectors": 6, "frequency_cm-1": 23, "speed_km_per_s": 2.3, "lifetime_ps": 6.7, "percent_of_heat": 1.9}, {"branch": 3, "at": "q = (0, 1/9, 1/3)", "equivalent_wavevectors": 6, "frequency_cm-1": 52, "speed_km_per_s": 4.0, "lifetime_ps": 2.0, "percent_of_heat": 1.6}], "heat_capacity_weighted_anharmonic_linewidth_percent_of_frequency": 7.7, "cubic_forces_at_classical_thermal_displacements_percent_of_harmonic": 14, "four_phonon_percent_of_heat_carrying_phonons_scattering": 30, "tunnelling_percent_of_conductivity": 32}, "ground_state": {"method": "r²SCAN", "program": "dft", "energy_above_hull_meV_per_atom": 35, "magnetic_order": "none"}, "notes_on_the_results": {"notes": ["The conductivity would be 32% higher without four-phonon scattering, and unchanged in the relaxation-time approximation.", "Our own correction for the longest sound waves, which phono3py's mesh samples poorly, gives 9% of the conductivity.", "The grains' walls are taken to scatter every phonon. The conductivity in grains includes 0.39 W/(m K) of tunnelling, which was calculated again with the walls' scattering added to the modes' widths. The values by axis within one grain include tunnelling.", "Tunnelling isn't calculated again for the mean values without four-phonon scattering and with one isotope of each element, but is held at 0.39 W/(m K).", "By the fitted force constants, the lowest optical mode at Γ is 67 cm⁻¹, moving the atoms mostly along c, with 96% of its kinetic energy on Ag; and the lowest mode of the waves that double the cell, at q = (0, 0, 3/2), is 30 cm⁻¹, moving the atoms mostly perpendicular to c, with 37% of its kinetic energy on Ag, 30% on O and 26% on Zn. Under 40 cm⁻¹ the fit can be off by tens of cm⁻¹, and can hide a weak instability. A mode can be low because its atoms are heavy, so these shares needn't show which atom is held most loosely.", "At 300 K its phonons are strongly damped. Heat then also shifts their frequencies, which is left out, and can change the value by a third or more.", "A separate calculation of its harmonic spectrum, by frozen waves, found no imaginary mode at its own wavevectors."]}, "run_times": {"this_property": ["Drawing of randomly displaced supercells: 1 s on 4 vCPUs (AMD EPYC).", "r²SCAN single point, 66 runs: from 8 s (33 atoms, 12 k-points) to 25 s (44 atoms, 12 k-points) on 4 vCPUs (AMD EPYC), summing to 20 min.", "r²SCAN single point, 66 runs: from 6 s (55 atoms, 12 k-points) to 15 s (44 atoms, 24 k-points) on 16 vCPUs (AMD EPYC), summing to 11 min.", "r²SCAN DFPT permittivity and Born charges with their ground state (11 atoms, 196 k-points, further k-points of its own for the field's response): 15 s on 16 vCPUs (AMD EPYC).", "phono3py and FourPhonon, phonon Boltzmann transport with three-phonon scattering and randomly sampled four-phonon processes, after a fit of force constants to given forces (11 atoms, 729 three-phonon q-points): 3.5 min on 16 vCPUs (AMD EPYC).", "Together these used 5.2 vCPU-hours."]}}